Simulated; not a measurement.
{"formula": "BiMg30CoO32", "space_group": "P4/mmm", "property": "band gap", "method": {"name": "HSE06, without phonons or spin–orbit coupling, but for the values that name the coupling", "program": "dft", "known_error": "In our tests on 44 magnetic insulators of 3d metals, HSE06 missed the measured gap, mostly an edge of absorption, by 0.7 eV on average, and was usually too wide."}, "notes": ["Whether the gap is direct is left open, since the calculated cell is nearly 32 copies of a smaller one, whose bands it folds together.", "That is with the moments along c, and is only an estimate, since a magnet's band edges may be other states in the two methods.", "The remaining notes are on the crystal's structure and ground state.", "r²SCAN+U can choose the wrong magnetic order, or give one to a crystal that really has none."], "caution": "The crystal's structure or ground state is in some doubt; see the notes after the results.", "structure": {"cell": {"a": 8.511, "c": 8.506}, "sites": [["Bi", "1a", 0, 0, 0], ["Mg", "1b", 0, 0, 0.5], ["Mg", "1d", 0.5, 0.5, 0.5], ["Mg", "2e", 0, 0.5, 0.5], ["Mg", "2f", 0, 0.5, 0], ["Mg", "4j", 0.2609, 0.2609, 0], ["Mg", "4k", 0.252, 0.252, 0.5], ["Mg", "8s", 0.2585, 0, 0.2566], ["Mg", "8t", 0.2538, 0.5, 0.2484], ["Co", "1c", 0.5, 0.5, 0], ["O", "2g", 0, 0, 0.2673], ["O", "2h", 0.5, 0.5, 0.2629], ["O", "4i", 0, 0.5, 0.2543], ["O", "4l", 0.2659, 0, 0], ["O", "4m", 0.2516, 0, 0.5], ["O", "4n", 0.2394, 0.5, 0], ["O", "4o", 0.2486, 0.5, 0.5], ["O", "8r", 0.2492, 0.2492, 0.2492]], "relaxed_in": "r²SCAN+U (U = 2.3 eV on Co)", "starting_structure": "a calculated one from the Materials Project"}, "values": {"band_gap_eV": 2.48, "gap_type": null, "least_direct_gap_eV": null, "band_gap_with_spin_orbit_eV": 1.99, "sizes_of_the_largest_moments_within_atomic_spheres_μB": {"Co": 1.87}}, "ground_state": {"method": "r²SCAN+U", "program": "dft", "energy_above_hull_meV_per_atom": 70, "band_gap_eV": 2.13, "band_gap_with_spin_orbit_eV": 1.64, "magnetic_order": "ferromagnetic", "kind_of_order_is_decided_in_this_method": false}, "notes_on_the_results": {"notes": ["The gap with spin–orbit coupling is HSE06's, less the 0.49 eV that the coupling takes from the gap in r²SCAN+U on this structure.", "The remaining notes are on the crystal's structure and ground state.", "The magnetic order is undecided, since the lowest states are too close to rank with confidence. The spins lie 8.5 Å or more apart and hardly couple, so they would be paramagnetic at all but the lowest temperatures.", "The ground state's band edges weren't searched for again with spin–orbit coupling, so its gap with that may be too wide."]}, "run_times": {"this_property": ["HSE06 single point with band energies (64 atoms, 8 k-points, bands at 3 k-points, spin-polarised): 2.0 min on 32 vCPUs (Intel Xeon).", "PBEsol+U single point (64 atoms, 4 k-points, spin-polarised): 36 s on 4 vCPUs (Intel Xeon).", "HSE06 single point (64 atoms, 8 k-points, spin-polarised): 2.4 min on 16 vCPUs (Intel Xeon).", "Together these used 1.8 vCPU-hours."]}}